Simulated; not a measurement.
{"subject": "Diffusion of one Rh adatom on Rh(111) with W in a quarter of its top layer", "series": ["Rh adatoms on Rh(111), with a solute in a quarter of its top layer, in which the solute changes"], "substrate": "The cell has Rh₆₀W₄ and one adatom, in 10.69 × 10.69 Å at 60°, and is 22.1 Å high. It was cut from the fcc crystal (a = 3.780 Å in PBEsol), with close-packed rows along x, and its lowest 32 atoms are held. The added element's arrangement is a chosen model, p(2×2), and wasn't compared with others, such as mixed, clustered or misfitted ones. The clean slab was relaxed in each semilocal method, also from one random shake, which found nothing lower by over 0.02 eV. No other reconstruction was tried, whatever the real face does.", "method": {"PBEsol": "Plane-wave PAW in the DFT code, with a cutoff of 420 eV (the middle of a smooth one), 3 × 3 k-points centred on Γ, Gaussian smearing of 0.15 eV extrapolated to zero, and a dipole correction. Spin is collinear, with a free moment. Each site and saddle is converged to 0.03 eV/Å on DFT's own forces, and each saddle's DFT curvature along its path is negative or nearly zero, unless a doubt says otherwise. Forces had an SCF tolerance of 1e-6 eV an atom, which is looser than the default. Each energy had the default, and the program's search for lower electronic states. In a magnetic slab that search keeps the order of the slab's moments.", "r²SCAN+rVV10": "Converged in the same way at its own lattice constant (+0.2%), with a cutoff of 450 eV. Its points began at PBEsol's, and it had no search of its own for other sites or paths.", "RPBE": "Converged in the same way at its own lattice constant (+1.9%), with a cutoff of 420 eV. Its points began at PBEsol's, and it had no search of its own for other sites or paths.", "search": "The learned potential PET-MAD-S v1.6.0 and then PET-OMAD-S v1.0.0, corrected to this case's 21 PBEsol points, proposed the structures. From 9 unlike places it found 4 sites and traced 6 paths between sites, and 6 exchanges with one surface atom, of which DFT followed the lowest if it came within about 0.6 eV of the hops. Every energy here is DFT's, but which sites a saddle joins, and the stability of each point in other directions, rest on that corrected potential. An exchange that DFT didn't follow can still end far below the adatom's lowest site.", "left_out": "The energies have no zero-point or thermal part, and no spin–orbit coupling. The cell is neutral, and the surface has no defects but those named."}, "known_errors": ["No measurement on a strained, capped, alloyed or partly covered metal was compared. Against 87 measured barriers on flat faces, mostly of metals, r²SCAN+rVV10's median error is 26% (0.08 eV), more often too high than too low, which misses our mark of 20%. Between cases that share an adatom or a substrate and differ by over 0.1 eV, it has the right order in 169 of 186 pairs, with a mean error of 47% of the mean difference. The measurements have errors too, and those of different laboratories sometimes differ severalfold. On the 67 that all three have, the median errors are 25% in r²SCAN+rVV10, 26% in PBEsol and 19% in RPBE.", "Against 26 measured adsorption energies of metal atoms, nearly all on metals, r²SCAN+rVV10's median error is 26% (0.53 eV; always guessing the measured median gives 15%), and it binds too strongly in 21. That misses our mark of 10%.", "A harder search from other starts, begun on another potential, was made for 24 random cases of this sort. It changed none of 31 barriers by over 0.03 eV, and 2 more had a value in only one of the searches. Rearranged structures are only met by chance, and it met one over 0.1 eV below the usual search's lowest in 1 of those cases. In one its lowest site was 1.6 eV (20%) higher.", "In 15 random cases on flat metals, two more layers with a finer k-mesh and more vacuum changed barriers by a mean of 0.01 eV (2% of their mean size) and at most 0.03 eV, and adsorption energies by a mean of 0.04 eV (1% or less of their mean size) and at most 0.14 eV. In 1 case the larger cell gave no barrier. In one more the two cells' lowest sites were unlike structures, 2.8 eV apart.", "In 11 random cases on flat metals, a wider cell changed barriers by a mean of 0.01 eV (3% of their mean size) and at most 0.07 eV, and adsorption energies by a mean of 0.04 eV (1% of their mean size) and at most 0.11 eV. In one more the two cells' lowest sites were unlike structures, 1.1 eV apart."], "meanings": "An adsorption energy is from the clean slab and the free atom, and is negative where the atom binds. A barrier for hopping is the highest saddle on the lowest route that was found from the adatom's lowest site to a copy of it, less that site's energy. A structure counts as rearranged, and not as a site, if an atom of the slab has left its place, or if the adatom lies over 2 Å below where it would touch the slab from above (by covalent radii).", "doubts": ["Some of these results are doubtful; see the notes after them."], "energies_eV": {"barrier for hopping, in the easiest direction": {"PBEsol": 0.998, "r²SCAN+rVV10": 1.013, "RPBE": 1.019}, "adsorption energy": {"PBEsol": -5.931, "r²SCAN+rVV10": -5.189, "RPBE": -4.666}}, "agreement_between_methods": ["The barrier for hopping spans 0.021 eV among these 3 methods, or 2% of their mean size.", "The adsorption energy spans 1.265 eV among these 3 methods, or 24% of their mean size.", "They agree on the sign of each energy that more than one of them gives."], "rates_per_second": {"about": "At 25, 100, 250 and 400 °C, for crossing one copy of that saddle from the site that its barrier counts from, by transition-state theory with no tunnelling or recrossing. Every method takes PBEsol's prefactors, which treat the adatom alone, on a held slab, as a quantum harmonic oscillator. The prefactors haven't been checked against measurements, and an error of 0.1 eV in a barrier changes a rate 49-fold at 25 °C and 5.6-fold at 400 °C.", "hopping, in the easiest direction": {"prefactor": "2.5e12, 2.5e12, 2.5e12, 2.5e12 (from vibrations of 2.4, 3.1 and 6.6 THz at the site, and 3.3 and 5.9 THz across the saddle)", "PBEsol": "3.3e-5, 8.2e-2, 6.0e2, 8.3e4", "r²SCAN+rVV10": "1.9e-5, 5.1e-2, 4.3e2, 6.4e4", "RPBE": "1.5e-5, 4.3e-2, 3.7e2, 5.8e4", "fastest_over_slowest": "2.3, 1.9, 1.6, 1.4"}}, "routes_in_PBEsol": {"barrier for hopping, in the easiest direction": "Routes of this height span the whole plane. On the corrected potential one of them has 4 moves, of 1.2, 1.2, 1.8 and 1.8 Å, and advances by (5.3, 0.0) Å."}, "sites_and_saddles_in_PBEsol": {"lowest site": {"place": "0.3 Å from an hcp hollow (above an atom of the second layer)", "nearest_neighbours_A": "1 W at 2.29, 2 Rh at 2.55", "height_over_the_clean_slab's_outermost_atom_A": 1.81, "most_displaced_atom_of_the_slab": "W, by 0.14 Å", "adatom's_Bader_charge_e": -0.2, "adatom's_Hirshfeld_moment_muB": 0.0, "change_in_the_work_function_eV": -0.42, "atoms_around_the_adatom_A": "Rh 0.00 0.00 0.00; W 0.00 -1.37 -1.83; Rh -1.41 1.13 -1.79; Rh 1.41 1.13 -1.79; Rh -2.68 -1.23 -1.80; Rh 2.68 -1.23 -1.80; Rh 0.00 3.42 -1.81; Rh 0.00 0.28 -3.95"}, "saddle of the hop": {"energy_over_the_lowest_site_eV": 0.998, "place": "0.3 Å from a bridge", "nearest_neighbours_A": "2 Rh at 2.41, 1 Rh at 2.73", "height_over_the_clean_slab's_outermost_atom_A": 1.92, "most_displaced_atom_of_the_slab": "Rh, by 0.09 Å", "adatom's_Bader_charge_e": -0.04, "adatom's_Hirshfeld_moment_muB": 0.0, "change_in_the_work_function_eV": -0.45, "adatom's_rough_share_of_the_motion_along_the_path": 0.9, "atoms_around_the_adatom_A": "Rh 0.00 0.00 0.00; Rh 1.42 -0.26 -1.93; Rh -1.42 -0.26 -1.93; Rh 0.00 2.02 -1.84; W 0.00 -2.58 -1.98; W 2.68 2.05 -2.02; W -2.68 2.05 -2.02; Rh 2.68 -2.58 -1.92; Rh -2.68 -2.58 -1.92"}, "other site 1": {"energy_over_the_lowest_site_eV": 0.936, "place": "an fcc hollow (above no atom of the second layer)", "nearest_neighbours_A": "2 Rh at 2.47, 1 Rh at 2.48", "height_over_the_clean_slab's_outermost_atom_A": 1.96, "most_displaced_atom_of_the_slab": "Rh, by 0.05 Å", "adatom's_Bader_charge_e": -0.01, "adatom's_Hirshfeld_moment_muB": 0.0, "change_in_the_work_function_eV": -0.47, "atoms_around_the_adatom_A": "Rh 0.00 0.00 0.00; Rh 0.00 1.57 -1.91; Rh -1.36 -0.79 -1.91; Rh 1.36 -0.79 -1.91; W -2.68 1.55 -2.05; W 2.68 1.55 -2.05; W 0.00 -3.09 -2.05"}}, "clean_surface": {"work_function_eV": {"PBEsol": 5.32, "r²SCAN+rVV10": 5.31, "RPBE": 4.99}, "top_layer's_d_band_centre_from_the_Fermi_level_eV": {"PBEsol": {"Rh": -1.93, "W": -0.55}}, "largest_Hirshfeld_moment_of_an_atom_muB": {"PBEsol": 0.0, "r²SCAN+rVV10": 0.49, "RPBE": 0.0}}, "free_atom": {"moment_muB": {"PBEsol": 3.0, "r²SCAN+rVV10": 3.0, "RPBE": 3.0}}, "notes_on_the_results": {"doubts": ["For the lowest site and saddle of the hop, the program warned in r²SCAN+rVV10 that it couldn't confirm the electronic state as the lowest.", "For the lowest site, the program warned in RPBE that it couldn't confirm the electronic state as the lowest.", "The clean slab is magnetic in r²SCAN+rVV10 (up to 0.49 μB on an atom), but not in PBEsol and RPBE. That magnetism may be an error of the functional, which its values then carry."]}, "run_times": ["r²SCAN+rVV10 relaxation of a bulk metal in the DFT code (1 atoms): 9 s on 8 vCPUs (AMD EPYC).", "r²SCAN+rVV10 relaxation of a clean slab (64 atoms): 1,978 s on 16 vCPUs (AMD EPYC).", "PBEsol relaxation of a bulk metal in the DFT code (1 atoms): 8 s on 8 vCPUs (AMD EPYC).", "PBEsol relaxation of a clean slab, 2 runs (64 atoms): 62 to 389 s each on 16 vCPUs (AMD EPYC).", "search for sites and paths on the learned potential PET-MAD-S v1.6.0 (65 atoms): 324 s on 8 vCPUs (AMD EPYC).", "PBEsol single points that steer the search in the DFT code, 6 runs (65 atoms): 67 to 213 s each on 16 vCPUs (AMD EPYC, Intel Xeon).", "search for sites and paths on the learned potential PET-OMAD-S v1.0.0, corrected to the DFT points so far, 4 runs (65 atoms): 127 to 222 s each on 8 vCPUs (AMD EPYC, Intel Xeon).", "PBEsol points that settle a minimum, and its search for lower states, in the DFT code, 2 runs (65 atoms): 342 to 586 s each on 16 vCPUs (AMD EPYC).", "PBEsol points that settle a saddle, and its search for lower states, in the DFT code, 2 runs (65 atoms): 422 to 446 s each on 16 vCPUs (AMD EPYC).", "PBEsol single point of a clean slab, with the search for lower states, in the DFT code (64 atoms): 197 s on 16 vCPUs (AMD EPYC).", "PBEsol states of a free atom in the DFT code (1 atoms): 15 s on 8 vCPUs (AMD EPYC).", "PBEsol single points for the adatom's vibrations in the DFT code, 2 runs (65 atoms): 167 to 183 s each on 16 vCPUs (Intel Xeon).", "r²SCAN+rVV10 single point of a clean slab, with the search for lower states, in the DFT code (64 atoms): 423 s on 16 vCPUs (AMD EPYC).", "r²SCAN+rVV10 states of a free atom in the DFT code (1 atoms): 35 s on 8 vCPUs (AMD EPYC).", "r²SCAN+rVV10 points that settle a minimum, and its search for lower states, in the DFT code (65 atoms): 1,919 s on 16 vCPUs (Intel Xeon).", "r²SCAN+rVV10 points that settle a saddle, and its search for lower states, in the DFT code (65 atoms): 1,458 s on 16 vCPUs (AMD EPYC).", "RPBE relaxation of a bulk metal in the DFT code (1 atoms): 8 s on 8 vCPUs (AMD EPYC).", "RPBE relaxation of a clean slab, 2 runs (64 atoms): 106 to 438 s each on 16 vCPUs (AMD EPYC).", "RPBE single point of a clean slab, with the search for lower states, in the DFT code (64 atoms): 431 s on 16 vCPUs (AMD EPYC).", "RPBE states of a free atom in the DFT code (1 atoms): 13 s on 8 vCPUs (AMD EPYC).", "RPBE points that settle a minimum, and its search for lower states, in the DFT code (65 atoms): 646 s on 16 vCPUs (AMD EPYC).", "RPBE points that settle a saddle, and its search for lower states, in the DFT code (65 atoms): 540 s on 16 vCPUs (AMD EPYC)."]}